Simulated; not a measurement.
{"formula": "PuFe2GeC", "space_group": "Cmcm", "property": "Mössbauer parameters", "of": {"nucleus": "57Fe"}, "method": {"name": "r²SCAN", "program": "dft"}, "notes": ["The parameters are for atoms at rest. Velocities are for the γ ray of 14.41 keV. The splitting has the sign of eQVzz, for the excited level's tabulated quadrupole moment Q of +160 mb (Stone, IAEA, INDC(NDS)-0833, 2021).", "The isomer shift is against α-iron, at room temperature, from the density at the nucleus by a straight line that is fitted to the measured shifts of 37 sites. A negative field opposes the moment. The field's orbital and dipolar parts are left out. It isn't given as a value for a metal that is under two thirds Fe or has a platinum metal, since in our tests it was 8 to 20 T too small in FeNi, FePt and FeRh, so a small one can even have the wrong sign.", "Spin–orbit coupling is left out, which can move the gradients at and beside Pu. In our tests it moved some heavy elements' by next to nothing, and Bi's in Bi₂Se₃ by over half.", "The gradients are those of the magnetic state, whose order, uneven filling of the orbitals or slight distortion can give a site a gradient or an asymmetry that the structure's symmetry forbids.", "The remaining notes are on the crystal's structure and ground state.", "r²SCAN puts the magnetic metals Cr, Fe and Co too low in energy beside many of their compounds, so one that has been made can seem unstable, most of all where that element is among its competing phases.", "A partly filled 5f shell has several states in r²SCAN, and a calculation can end in one that is up to 0.1 eV per atom above the lowest, with another gap and another ranking of the magnetic orders. In our tests, r²SCAN's volumes for metals with moments on plutonium ran from 6% too small to 10% too large.", "The ground state's moments on plutonium are the spins alone, without the orbital moments that spin–orbit coupling brings. The real moments on plutonium, and their order, may be quite different, and in many such metals they vanish.", "DFT can miss strong correlation in the 5f bands of plutonium, so the real states at the Fermi level may be quite different.", "r²SCAN can give a metal moments that are too large, or that the real one lacks, and can choose the wrong order."], "structure": {"cell": {"a": 3.631, "b": 10.919, "c": 7.257}, "sites": [["Pu", "4c", 0, 0.4603, 0.25], ["Fe", "8f", 0, 0.1662, 0.0528], ["Ge", "4c", 0, 0.7351, 0.25], ["C", "4a", 0, 0, 0]], "relaxed_in": "r²SCAN", "starting_structure": "a calculated one from the Alexandria database"}, "values": {"sites": {"Fe": {"isomer_shift_mm_per_s": 0.12, "quadrupole_splitting_mm_per_s": -0.77, "Vzz_1e21_V_per_m2": -4.34, "asymmetry": 0.64, "Vzz_axis": "along b (towards a neighbouring C)", "contact_hyperfine_field_T": null, "spin_moment_in_atomic_sphere_μB": 2.07}}}, "ground_state": {"method": "r²SCAN", "program": "dft", "energy_above_hull_meV_per_atom": 49, "magnetic_order": "antiferromagnetic"}, "notes_on_the_results": {"notes": ["At Fe the calculation gives a contact hyperfine field of −3.1 T.", "By Löwdin's projections, Fe's d orbitals hold 6.71 electrons, and dxy + dx²−y² − (dxz + dyz)/2 − dz² is +0.09, with z along the axis of Vzz. These counts move charge from anions to cations, so they compare only between sites with like neighbours, and to about 0.03 electron. A positive imbalance makes Vzz more positive, but uneven p orbitals, which aren't counted, often outweigh it."]}, "run_times": {"this_property": ["r²SCAN single point with electric field gradients (20 atoms, 700 k-points, spin-polarised): 11 min on 32 vCPUs (Intel Xeon).", "r²SCAN single point with electric field gradients (20 atoms, 300 k-points, spin-polarised): 89 s on 16 vCPUs (AMD EPYC).", "r²SCAN single point (20 atoms, 300 k-points, spin-polarised): 94 s on 16 vCPUs (AMD EPYC).", "Together these used 6.4 vCPU-hours."]}}